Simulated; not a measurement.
{"formula": "LaFe6Al6", "space_group": "Immm", "property": "relaxed structure and formation energy", "method": {"name": "r²SCAN", "program": "dft", "known_error": "On magnetic metals in our tests, it missed measured formation enthalpies by 0.08 eV per atom and volumes by 2% on average. Its competing phases and elements may have used any of our builds. Put on one zero, their energies agreed within 0.13 meV per atom in nine of ten, but about one magnetic run in fifty ended in another state."}, "notes": ["A learned potential took the relaxation's first steps, and DFT finished it. No distortion of lower symmetry was looked for, except any that an order of spins or orbitals brings, so the crystal may be unstable against one.", "The hull is built from a list of measured and predicted phases of these elements, in the same method. Most of those were relaxed by a learned potential and then loosely by DFT, which in a few left the potential's cell as it was.", "In our tests the cohesive energies of 22 transition metals missed by 0.4 eV per atom on average, and a compound carries its elements' errors in proportion.", "The states at the Fermi level are averaged over about 0.1 eV.", "A label such as Fe1 counts that element's sites, in the structure's order.", "The formation energy is relative to double hcp La, ferromagnetic bcc Fe and fcc Al.", "Our list of phases has no other structure of this formula, so none was compared.", "r²SCAN puts the magnetic metals Cr, Fe and Co too low in energy beside many of their compounds, so one that has been made can seem unstable, most of all where that element is among its competing phases. In our tests, the formation energies of CoSb, Co₂P, Zr₂Co, HfCo₂, FeGe, FeSi and Cr₃Si lay about 0.1 to 0.2 eV per atom above measured ones, but those of Pt's alloys with Cr or Fe (CrPt₃, FePt, FePt₃ and Fe₃Pt) lay about as far below.", "r²SCAN can give a metal moments that are too large, or that the real one lacks, and can choose the wrong order."], "caution": "Some of these results are doubtful; see the notes after them.", "structure": {"cell": {"a": 4.988, "b": 8.778, "c": 8.775}, "sites": [["La", "2a", 0, 0, 0], ["Fe", "4h", 0, 0.2596, 0.5], ["Fe", "8k", 0.25, 0.25, 0.25], ["Al", "4g", 0, 0.3419, 0], ["Al", "4i", 0, 0, 0.3506], ["Al", "4j", 0.5, 0, 0.2075]], "relaxed_in": "r²SCAN", "before_relaxation": {"source": "a calculated one from the Alexandria database", "space_group": "Immm", "cell": {"a": 5.004, "b": 8.629, "c": 8.754}, "sites": [["La", "2a", 0, 0, 0], ["Fe", "4h", 0, 0.2582, 0.5], ["Fe", "8k", 0.25, 0.25, 0.25], ["Al", "4g", 0, 0.3414, 0], ["Al", "4i", 0, 0, 0.3496], ["Al", "4j", 0.5, 0, 0.202]]}}, "values": {"formation_energy_eV_per_atom": -0.256, "energy_above_hull_meV_per_atom": 53, "cohesive_energy_eV_per_atom": 4.37, "band_gap_eV": 0.0, "states_at_fermi_level_per_eV_per_atom": 0.49, "unenhanced_sommerfeld_coefficient_mJ_per_K2_per_mol_of_atoms": 1.15, "density_g_per_cm3": 5.5, "volume_Å3_per_atom": 14.78, "magnetic_order": "ferromagnetic", "kind_of_order_is_decided_in_this_method": false, "net_moment_μB_per_formula_unit": 12.98, "dimensions_of_bonding": 3, "is_polar": false, "nearest_neighbours_Å": {"Fe–Fe": 2.49, "Fe–Al": 2.55, "Al–Al": 2.62, "La–Al": 3.0}, "neighbours": {"La": "8 Al (2 at 3.00, 2 at 3.08 and 4 at 3.09 Å) and 12 Fe (4 at 3.27 and 8 at 3.34 Å)", "Fe1": "4 Fe at 2.52 Å, 6 Al (2 at 2.63, 2 at 2.65 and 2 at 2.79 Å) and 2 La at 3.27 Å [distorted icosahedron]", "Fe2": "4 Fe (2 at 2.49 and 2 at 2.52 Å), 6 Al (2 at 2.55, 2 at 2.65 and 2 at 2.67 Å) and 2 La at 3.34 Å [icosahedron]", "Al1": "6 Fe at 2.65 Å, 7 Al (1 at 2.78, 2 at 2.92 and 4 at 3.14 Å) and 1 La at 3.00 Å", "Al2": "7 Al (1 at 2.62, 2 at 2.79 and 4 at 3.14 Å), 6 Fe (2 at 2.63 and 4 at 2.67 Å) and 1 La at 3.08 Å", "Al3": "6 Fe (4 at 2.55 and 2 at 2.79 Å), 4 Al (2 at 2.79 and 2 at 2.92 Å) and 2 La at 3.09 Å [distorted icosahedron]"}, "lowest_mixture_of_other_formulas": [{"formula": "Fe2Al", "space_group": "P-3m1", "share_of_atoms": 0.577, "formation_energy_eV_per_atom": -0.227, "structure_is_from": "Alexandria"}, {"formula": "LaFe4Al8", "space_group": "I4/mmm", "share_of_atoms": 0.25, "formation_energy_eV_per_atom": -0.335, "structure_is_from": "the Materials Project"}, {"formula": "LaAl2", "space_group": "Fd-3m", "share_of_atoms": 0.173, "formation_energy_eV_per_atom": -0.541, "structure_is_from": "the Materials Project"}], "energy_above_that_mixture_meV_per_atom": 53}, "notes_on_the_results": {"notes": ["The relaxed crystal is itself among the listed phases, one built by analogy with a form of PrFe₆Al₆.", "The magnetic order is undecided, since the lowest states are too close to rank with confidence."]}, "run_times": {"relaxation_and_ground_state": ["The learned potential PET-OMat, first guess at the structure, which DFT may not use (13 atoms): 9 s on 4 vCPUs (AMD EPYC).", "r²SCAN single point, 2 runs (13 atoms): 12 s (45 k-points, spin-polarised) and 16 s (256 k-points, light settings) on 4 vCPUs (AMD EPYC).", "r²SCAN single point, 22 runs (spin-polarised): from 8 s (13 atoms, 256 k-points, light settings) to 53 s (26 atoms, 288 k-points) on 16 vCPUs (AMD EPYC), summing to 7.5 min.", "r²SCAN relaxation, 5 runs (spin-polarised): from 21 s (13 atoms, 256 k-points, 6 steps) to 46 s (52 atoms, 60 k-points, 4 steps) on 16 vCPUs (AMD EPYC), summing to 2.5 min.", "r²SCAN single point with band energies (13 atoms, 576 k-points, bands at 233 k-points, spin-polarised): 39 s on 16 vCPUs (AMD EPYC).", "Together these used 2.9 vCPU-hours."]}}